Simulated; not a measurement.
{"formula": "MgCd2S3", "space_group": "Imm2", "property": "Seebeck coefficient against doping and temperature", "of": {"carriers": "holes"}, "method": {"name": "Boltzmann equation at a constant relaxation time, on r²SCAN's bands with spin–orbit coupling", "program": "The DFT code and BoltzTraP2 26.3.1"}, "notes": ["BoltzTraP2 interpolated the bands from 265 k-points that symmetry leaves distinct, and misses further points near the edges by about 1 meV.", "Each mass is that of one parabolic band with as many holes and the same conductivity or Seebeck coefficient.", "The values without an axis are for grains of all orientations side by side.", "While one sign of carrier conducts, the coefficient depends on how the relaxation time changes with energy, and not on its length. The second set of values has scattering in proportion to the density of states, which in doped crystals missed measurements by more, nearly always falling short, and sometimes had the wrong sign.", "Doping only moves the Fermi level in the static crystal's bands, which is crude at 10²¹ per cm³. Phonon drag and polarons are left out, and whether the crystal can be so doped or so heated isn't calculated.", "The remaining notes are on the crystal's structure and ground state.", "The gap in r²SCAN is typically 20 to 30% too narrow, by our tests."], "caution": "Some of these results are doubtful; see the notes after them.", "structure": {"cell": {"a": 4.107, "b": 12.308, "c": 5.796}, "sites": [["Mg", "2a", 0, 0, 0], ["Cd", "4d", 0, 0.3347, 0.0031], ["S", "2b", 0, 0.5, 0.2676], ["S", "4d", 0, 0.162, 0.2444]], "relaxed_in": "r²SCAN", "starting_structure": "a calculated one from the Alexandria database"}, "values": {"net_doping_per_cm3": [1e+18, 1e+19, 1e+20, 1e+21], "seebeck_coefficient_microvolt_per_K": {"300 K": [570, 376, 206, 87], "600 K": [706, 508, 316, 147], "900 K": [768, 570, 373, 188]}, "seebeck_coefficient_with_scattering_by_density_of_states_microvolt_per_K": {"300 K": [464, 270, 107, 56], "600 K": [603, 406, 221, 96], "900 K": [682, 484, 292, 130]}, "seebeck_coefficient_by_axis_microvolt_per_K": {"a": {"300 K": [550, 355, 186, 77], "600 K": [683, 486, 295, 132], "900 K": [749, 551, 355, 175]}, "b": {"300 K": [656, 459, 271, 107], "600 K": [758, 560, 362, 172], "900 K": [806, 607, 409, 214]}, "c": {"300 K": [590, 395, 221, 91], "600 K": [718, 520, 327, 150], "900 K": [772, 573, 376, 186]}}, "conductivity_over_relaxation_time_1e18_per_ohm_m_s": {"300 K": [0.028, 0.28, 2.6, 23], "600 K": [0.024, 0.24, 2.4, 22], "900 K": [0.022, 0.22, 2.2, 21]}, "conductivity_over_relaxation_time_by_axis_1e18_per_ohm_m_s": {"a": {"300 K": [0.055, 0.54, 4.7, 34], "600 K": [0.039, 0.39, 3.8, 32], "900 K": [0.033, 0.33, 3.3, 29]}, "b": {"300 K": [0.0082, 0.083, 0.96, 14], "600 K": [0.012, 0.12, 1.3, 15], "900 K": [0.014, 0.14, 1.4, 15]}, "c": {"300 K": [0.021, 0.21, 2.1, 21], "600 K": [0.021, 0.21, 2.1, 21], "900 K": [0.02, 0.2, 2.0, 20]}}, "fermi_level_below_the_valence_band_top_eV": {"300 K": [-0.1, -0.04, 0.03, 0.15], "600 K": [-0.27, -0.15, -0.03, 0.13], "900 K": [-0.47, -0.3, -0.11, 0.1]}, "conductivity_mass_in_electron_masses": {"300 K": [1.0, 1.0, 1.1, 1.2], "600 K": [1.2, 1.2, 1.2, 1.3], "900 K": [1.3, 1.3, 1.3, 1.3]}, "seebeck_mass_in_electron_masses": {"300 K": [1.8, 1.9, 2.2, 3.1], "600 K": [2.6, 2.6, 2.7, 3.0], "900 K": [2.8, 2.8, 2.8, 2.9]}, "highest_power_factor_over_relaxation_time_1e10_W_per_m_K2_s": {"300 K": 18, "600 K": 48, "900 K": 76}, "doping_at_that_power_factor_per_cm3": {"300 K": 8e+20, "600 K": 1e+21, "900 K": 1e+21}, "seebeck_coefficient_at_that_power_factor_microvolt_per_K": {"300 K": 100, "600 K": 147, "900 K": 188}, "gap_of_these_bands_eV": 2.24}, "ground_state": {"method": "r²SCAN", "program": "dft", "energy_above_hull_meV_per_atom": 12, "magnetic_order": "none"}, "notes_on_the_results": {"notes": ["The bands have a gap of 2.24 eV, against a gap of 2.24 eV without spin–orbit coupling.", "Within 0.3 eV of their top, the valence bands have maxima at Γ (one valley), at Γ (one valley, 0.06 eV lower) and at Γ (one valley, 0.11 eV lower).", "The highest power factor is sought among the dopings of 10¹⁷ to 10²¹ per cm³ that give the coefficient the carriers' own sign, and leave the Fermi level within 0.5 eV of the gap. At 600 and 900 K it is still rising at one of those limits."], "on_the_method": {"known_error": "In our only tests with gaps over 1 eV in r²SCAN, on three oxides and TiCoSb, whose gaps reach 2.2 eV, it fell short of all 14 measured coefficients, typically by a third."}}, "run_times": {"this_property": ["r²SCAN+SOC single point with band energies, 3 runs (6 atoms, 64 k-points): from 11 s (bands at 50 k-points) to 21 s (bands at 138 k-points) on 16 vCPUs (AMD EPYC), summing to 48 s.", "r²SCAN+SOC single point with band energies (6 atoms, 64 k-points, bands at 6 k-points): 19 s on 4 vCPUs (AMD EPYC).", "BoltzTraP2, band interpolation and Boltzmann transport (6 atoms, 12 bands, 265 irreducible k-points): 19 s on 4 vCPUs (AMD EPYC).", "BoltzTraP2, band interpolation and search for valleys (6 atoms, 12 bands, 265 irreducible k-points): 12 s on 4 vCPUs (AMD EPYC).", "Together these used 16 vCPU-minutes."]}}